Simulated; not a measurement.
{"formula": "C7H10N2", "space_group": "P2_1/c", "property": "point defect", "of": {"defect": "H vacancy", "site": ["H", "4e", 0.4022, 0.1302, 0.5095]}, "method": {"name": "r²SCAN+rVV10 supercell at one k-point, searched from several starting structures in PBEsol, corrected for its size, and set against HSE06's band edges", "program": "VASP 6.6.1, with our DFT code for the band edges and the permittivity, our DFT code for the search for higher spins, and pydefect 0.10.1 for the correction"}, "notes": ["A second hole may bond the N that has lost its H to a neighbouring anion, and the search began from few such forms, if any. In our runs in r²SCAN, over fifteen H vacancies on O or N relaxed to such a bond, and most of those were positive up to 1 or 2 eV above the valence-band top. So here a stable positive charge may be missing, or its level too low.", "The remaining notes are on the crystal's structure and ground state.", "In a crystal of molecules, the gap in r²SCAN+rVV10 was typically 35 to 45% narrower than by G₀W₀ in our tests."], "caution": "Some of these results are doubtful; see the notes after them.", "structure": {"cell": {"a": 11.506, "b": 7.467, "c": 7.603, "beta": 89.79}, "sites": [["C", "4e", 0.0984, 0.1721, 0.3302], ["C", "4e", 0.1572, 0.5563, 0.6036], ["C", "4e", 0.1883, 0.0594, 0.2398], ["C", "4e", 0.2391, 0.6629, 0.5196], ["C", "4e", 0.3046, 0.0664, 0.2939], ["C", "4e", 0.3546, 0.6537, 0.5717], ["C", "4e", 0.3886, 0.5401, 0.7077], ["H", "4e", 0.0128, 0.1514, 0.2725], ["H", "4e", 0.0668, 0.5631, 0.5649], ["H", "4e", 0.0918, 0.1404, 0.4708], ["H", "4e", 0.1188, 0.1848, 0.8219], ["H", "4e", 0.2141, 0.7507, 0.4128], ["H", "4e", 0.2768, 0.2417, 0.4961], ["H", "4e", 0.42, 0.7313, 0.5022], ["H", "4e", 0.4022, 0.1302, 0.5095], ["H", "4e", 0.4397, 0.0987, 0.8167], ["H", "4e", 0.4671, 0.5905, 0.208], ["N", "4e", 0.3414, 0.1824, 0.4266], ["N", "4e", 0.504, 0.5351, 0.7665]], "relaxed_in": "r²SCAN+rVV10", "starting_structure": "a measured one from the Crystallography Open Database"}, "values": {"host_band_gap_eV": 4.3, "stable_charges": [0, -1], "further_charges_may_be_stable": true, "transition_levels": [{"charges": "0/-1", "above_valence_band_eV": 1.9, "below_conduction_band_eV": 2.41}], "formation_energy_with_fermi_level_at_valence_band_top_eV": {"0": 1.33, "-1": 3.23}, "formation_energy_with_fermi_level_in_mid_gap_eV": 1.08, "growth_for_these_energies": {"chemical_potentials_from_elements_at_0_K_eV": {"H": -0.32}, "in_equilibrium_with": ["the phases into which the crystal would decompose, in its place", "elemental C", "solid CH₄ from the Materials Project", "solid NH₃ from the Materials Project"]}, "unpaired_electrons": {"0": 1, "-1": 0}, "capture_of_a_carrier": {"charge_before": 0, "captures": "electron", "zero_phonon_line_eV": 2.41, "relaxation_energy_eV": 0.52, "mean_phonon_energy_meV": 99, "huang_rhys_factor": null, "classical_barrier_to_nonradiative_capture_eV": null, "emission_peak_if_radiative_eV": 1.88, "emission_width_at_300_K_eV": 0.55}}, "ground_state": {"method": "r²SCAN+rVV10", "program": "our DFT code", "energy_above_hull_meV_per_atom": 105, "magnetic_order": "none"}, "notes_on_the_results": {"notes": ["Charges from +3 to −1 were calculated, in a supercell of 152 atoms whose images lie 10.7 Å apart. There, at one mean-value k-point, away from Γ, VASP relaxed eleven defect structures with PBEsol, and then, with r²SCAN+rVV10, the best at each charge that the defect held. A relaxation stops, often at its first step in the second functional, once it is predicted to gain under 4 meV more in the first or 8 meV in the second, and that gain is counted. One that runs out of steps may have up to 50 meV left. The size correction (after Kumagai and Oba) uses a static permittivity of 2.9 to 3.8 by axis. Of the ten sites that H has, only three were calculated.", "Aligned by the mean electrostatic potential, HSE06's valence-band top lies 0.40 eV below r²SCAN+rVV10's, and its conduction-band bottom 0.37 eV above r²SCAN+rVV10's, whose gap is 3.53 eV with the supercell's settings. Unless it is said below, a deep level stays put while those edges move, so its depth changes by that edge's shift.", "It isn't known whether the defect can turn positive.", "At a charge of 0, with one unpaired electron and 48% of the atoms' spin on one N and one C, its nearest N (at first 1.02 Å away) moves about 0.15 Å outwards. At a charge of −1, one H atom nearby moves 1.3 Å, to lie between two empty sites, and then has 1 N at 1.04 Å.", "By these energies the crystal can't form from H₂ and N₂ at 1000 K and 1 bar (−0.71 eV for H and −1.03 eV for N), so, of the growths that its competing phases allow, the one that needs the least of those gases is taken, whether or not it is the best. These energies put the crystal 105 meV per atom above its competing phases of other formulas, so it is taken as level with them, which narrows the chemical potentials' range or fixes them.", "Where a closed shell's last filled and first empty orbitals lay close in energy and were at least partly localised, our DFT code relaxed it in r²SCAN+rVV10 both without spin and as a triplet. For the charge of +1, where they lay 0.10 eV apart, the triplet puts a hole into the valence band, and so isn't counted as a state of the defect; its total energy is 0.01 eV higher than the closed shell's. With the true, wider gap the defect might hold such a triplet, so the spin at +1 is unsure in r²SCAN+rVV10. No state with opposed spins and no net moment was sought.", "At a charge of 0 the defect can capture an electron from the conduction-band bottom, which frees 2.41 eV. The atoms then move, by 4.7 amu^½ Å in mass-weighted distance, and give 0.52 eV to phonons, so the emission peaks at 1.88 eV. Of that relaxation, 0.11 eV is the correction for the cell's size, mostly for the ions' polarisation beyond it. The motion and its forces are only those within the cell. By the forces that set off that motion, the phonons' mean energy is 99 meV. That makes the band 0.54 eV wide at half its height in the cold, and 0.55 eV at 300 K. The classical barrier to capture and the Huang–Rhys factor are too sensitive to the small forces that were left on the initial structure to be given. Any error in HSE06's gap passes into these energies. Stiff modes rule the phonons' mean energy, and far softer ones the atoms' motion, so a Huang–Rhys factor made from that energy couldn't be trusted. The electron is taken from its band's edge, though by this method it first traps itself in this crystal, by perhaps 0.20 eV, which would lower the zero-phonon line by as much. In our tests in GaN, this method's emission peaks were 0.15 to 0.9 eV too low.", "It didn't settle on every site, so a lower one may have been missed.", "This method gives each carrier all of its band edge's move from r²SCAN to HSE06, or none of it, though a carrier may really take a part. Carriers that several atoms near the defect share are given none, which may leave the calculated state too low at a charge of +1 and 0. So the energy at a charge of +1 turns on that, and isn't settled.", "These numbers aren't settled, and are only for information. With the Fermi level at the valence-band top, the formation energy came out at 1.36 eV at a charge of +1.", "With the Fermi level less than 1.08 eV below the conduction-band bottom its energy is below zero, so it would form until it had pushed the Fermi level back. No growth is in equilibrium with so unstable a crystal. Its own atoms' chemical potentials are on average 0.10 eV higher than those that are used, and one element's may be many times that, which would shift the formation energies, but not the levels.", "Only the nearest neighbours are listed, so longer bonds may be left out. HSE06 often makes so wide a gap too narrow, by a few tenths of an eV or, in the widest, by over 2 eV, so levels may lie further from one edge or both than is given, and one just inside the true gap may be missed. The edges' error also passes into the formation energies of charged states, and of those with a shallow or localised carrier.", "The remaining notes are on the crystal's structure and ground state.", "Its volume ends 8% smaller than in the measured structure from which it began. The calculation leaves out thermal and zero-point expansion."], "on_the_method": {"known_error": "This sort of defect wasn't checked systematically, but donors' levels deeper than 0.1 eV were 0.4 eV from measured ones on average, and anion vacancies' 0.6 eV; formation energies were 0.5 eV off for Schottky and Frenkel pairs, nearly all in halides, and a like calculation of neutral oxygen vacancies was 0.8 eV off."}}, "run_times": {"this_property": ["Our DFT code, r²SCAN single point, 2 runs (76 atoms): 11 s (18 k-points) and 16 s (75 k-points) on 16 vCPUs.", "Our DFT code, r²SCAN single point with band energies, 3 runs (76 atoms): from 22 s (32 k-points, bands at 4 k-points) to 40 s (18 k-points, bands at 67 k-points) on 16 vCPUs (Intel Xeon), summing to 86 s.", "Our DFT code, HSE06 single point with band energies (76 atoms, 8 k-points, bands at 2 k-points): 3.9 min on 16 vCPUs (Intel Xeon).", "Our DFT code, r²SCAN DFPT Γ-point phonons, permittivity and Born charges with their ground state (76 atoms, 18 k-points, further k-points of its own for the field's response): 2.0 min on 16 vCPUs (AMD EPYC).", "pydefect, finite-size charge corrections, 12 runs: 2 to 4 s each on 4 vCPUs, summing to 29 s.", "Our DFT code, r²SCAN+rVV10 relaxation of a supercell's atoms, to compare its spins, 2 runs (151 atoms, 1 k-point): 2.7 min (5 steps) and 7.7 min (spin-polarised, 8 steps) on 4 vCPUs (Intel Xeon).", "Its runs, timed or not, include those on the perfect crystal, and any on an element, but not those behind its hull of competing phases."]}}